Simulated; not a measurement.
{"formula": "ZrPt9Sn2", "space_group": "P4/mmm", "property": "Mössbauer parameters", "of": {"nucleus": "119Sn"}, "method": {"name": "r²SCAN", "program": "dft", "known_error": "In our tests its isomer shifts missed 27 measured ones by 0.12 mm/s on average, and its splittings were typically a quarter off, and too large for tin(II)."}, "notes": ["The parameters are for atoms at rest. Velocities are for the γ ray of 23.87 keV. The splitting has the sign of eQVzz, for the excited level's tabulated quadrupole moment Q of −132 mb (Stone, IAEA, INDC(NDS)-0833, 2021).", "The isomer shift is against CaSnO₃ or SnO₂, from the density at the nucleus by a straight line that is fitted to the measured shifts of 27 sites. How well it ranks similar crystals hasn't been tested.", "Spin–orbit coupling is left out, which can move the gradients at and beside Pt and Sn. In our tests it moved some heavy elements' by next to nothing, and Bi's in Bi₂Se₃ by over half."], "structure": {"cell": {"a": 4.022, "c": 12.093}, "sites": [["Zr", "1a", 0, 0, 0], ["Pt", "1c", 0.5, 0.5, 0], ["Pt", "2e", 0, 0.5, 0.5], ["Pt", "2h", 0.5, 0.5, 0.333], ["Pt", "4i", 0, 0.5, 0.1638], ["Sn", "2g", 0, 0, 0.3335]], "relaxed_in": "r²SCAN", "starting_structure": "a calculated one from the Alexandria database"}, "values": {"sites": {"Sn": {"isomer_shift_mm_per_s": 1.42, "quadrupole_splitting_mm_per_s": -0.09, "Vzz_1e21_V_per_m2": 1.11, "asymmetry": 0, "Vzz_axis": "along c"}}}, "ground_state": {"method": "r²SCAN", "program": "dft", "energy_above_hull_meV_per_atom": 0, "magnetic_order": "none"}, "notes_on_the_results": {"notes": ["By Löwdin's projections, Sn's valence shell holds 1.45 s and 2.59 p electrons, of which the p orbital along the axis of Vzz holds 0.86 electrons, and the two across it 0.86 each on average. These counts move charge from anions to cations, so they compare only between sites with like neighbours, and to about 0.03 electron. In our tests an imbalance of under 0.2 electron followed the gradient poorly. In a few test crystals an s electron was worth about +3.6 mm/s of shift, and a p electron −0.4."]}, "run_times": {"this_property": ["r²SCAN single point with electric field gradients (12 atoms, 968 k-points): 12 s on 16 vCPUs (AMD EPYC).", "r²SCAN single point with electric field gradients (12 atoms, 432 k-points): 25 s on 4 vCPUs (AMD EPYC).", "r²SCAN single point (12 atoms, 432 k-points): 37 s on 4 vCPUs (AMD EPYC).", "Together these used 7.3 vCPU-minutes."]}}